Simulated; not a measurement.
{"formula": "ZnSnF4", "space_group": "C2/c", "property": "band gap", "method": {"name": "HSE06, without phonons or spin–orbit coupling, but for the values that name the coupling", "program": "dft"}, "notes": ["HSE06's band edges were sought on its k-mesh, at points where the ground state's bands lie at or near their edges, and where its own levels pointed to a narrower gap. So a place that symmetry doesn't fix is usually taken from those bands, and is only rough.", "The change that spin–orbit coupling makes to the gap is from HSE06 made self-consistent with it.", "Coordinates of k are in the reciprocal axes of the conventional cell."], "caution": "The crystal's structure or ground state is in some doubt; see the notes after the results.", "structure": {"cell": {"a": 7.221, "b": 11.169, "c": 5.099, "beta": 124.83}, "sites": [["Zn", "4e", 0, 0.0795, 0.25], ["Sn", "4e", 0, 0.6459, 0.25], ["F", "8f", 0.1425, 0.2108, 0.1378], ["F", "8f", 0.2056, 0.0409, 0.7122]], "relaxed_in": "r²SCAN", "starting_structure": "a calculated one from the Alexandria database"}, "values": {"band_gap_eV": 4.19, "gap_type": "indirect", "valence_top_at": "Γ", "conduction_bottom_at": "near k = (0.54, 0, −0.57)", "least_direct_gap_eV": 4.51, "least_direct_gap_at": "near k = (0.51, 0.13, −0.52)", "band_gap_with_spin_orbit_eV": 4.16, "least_direct_gap_with_spin_orbit_eV": 4.49}, "ground_state": {"method": "r²SCAN", "program": "dft", "energy_above_hull_meV_per_atom": 64, "band_gap_eV": 3.37, "band_gap_with_spin_orbit_eV": 3.34, "magnetic_order": "none"}, "notes_on_the_results": {"notes": ["The remaining notes are on the crystal's structure and ground state.", "Another structure of this formula, one from Alexandria in space group P-1, lies 44 meV per atom below the crystal."], "on_the_method": {"known_error": "In our tests on ten ionic halides to which it gave 4 to 6 eV, HSE06 was 1.1 to 2.6 eV narrower than the measured band gap."}}, "run_times": {"this_property": ["HSE06 single point with band energies, 2 runs (12 atoms): 7 s (24 k-points, bands at 2 k-points) and 10 s (36 k-points, bands at 5 k-points) on 16 vCPUs (AMD EPYC).", "HSE06+SOC single point with band energies (12 atoms, 24 k-points, bands at 2 k-points): 64 s on 16 vCPUs (Intel Xeon).", "Together these used 22 vCPU-minutes."]}}